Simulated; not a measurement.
{"formula": "KSrPO4", "space_group": "Pnma", "property": "dielectric response", "method": {"name": "r²SCAN perturbation theory, at 0 K", "program": "dft", "known_error": "In our tests against measurements, in r²SCAN, electronic permittivities of main-group and closed-shell compounds were typically 4% too high (65 crystals)."}, "notes": ["The indices and the reflectance, at normal incidence, hold well below the gap and above the vibrations, and the polarisability is by Clausius and Mossotti's relation. A single permittivity is a mean over directions, and the single index and the reflectance follow from the mean electronic permittivity. The principal indices are listed lowest first, and the birefringence is their spread.", "Tensors have x along a and y in the plane of a and b, and a Born tensor is that of the atom at its site's listed position, with a row for each direction of the field. An element's sites are numbered in the structure's order.", "The listed frequencies are harmonic, at Γ and transverse, with each degenerate set given once, and a negative one is imaginary. Stability away from Γ wasn't calculated.", "The remaining notes are on the crystal's structure and ground state.", "The gap in r²SCAN is typically 20 to 30% too narrow, by our tests."], "structure": {"cell": {"a": 7.347, "b": 5.549, "c": 9.631}, "sites": [["K", "4c", 0.1571, 0.25, 0.085], ["Sr", "4c", 0.4964, 0.25, 0.8035], ["P", "4c", 0.2279, 0.25, 0.4173], ["O", "4c", 0.0184, 0.25, 0.4237], ["O", "4c", 0.3059, 0.25, 0.5671], ["O", "8d", 0.207, 0.5215, 0.8402]], "relaxed_in": "r²SCAN", "starting_structure": "a measured one from the Crystallography Open Database"}, "values": {"static_permittivity": null, "electronic_permittivity": 2.69, "ionic_permittivity": null, "refractive_index": 1.64, "principal_refractive_indices": [1.64, 1.64, 1.642], "birefringence": 0.002, "reflectance_below_the_gap": 0.059, "electronic_polarisability_Å3_per_formula_unit": 8.45, "static_permittivity_tensor": null, "electronic_permittivity_tensor": [[2.69, 0, 0], [0, 2.69, 0], [0, 0, 2.7]], "born_charges_e": [{"site": "K", "mean": 1.19, "tensor": [[1.24, 0, -0.01], [0, 1.17, 0], [0.02, 0, 1.15]]}, {"site": "Sr", "mean": 2.55, "tensor": [[2.54, 0, 0.01], [0, 2.5, 0], [-0.04, 0, 2.61]]}, {"site": "P", "mean": 3.21, "tensor": [[3.04, 0, -0.04], [0, 3.34, 0], [-0.08, 0, 3.25]]}, {"site": "O1", "mean": -1.68, "tensor": [[-2.21, 0, 0.1], [0, -1.38, 0], [0.11, 0, -1.44]]}, {"site": "O2", "mean": -1.75, "tensor": [[-1.57, 0, -0.37], [0, -1.29, 0], [-0.33, 0, -2.4]]}, {"site": "O3", "mean": -1.76, "tensor": [[-1.52, -0.25, -0.23], [-0.28, -2.17, -0.54], [-0.22, -0.55, -1.59]]}], "infrared_active_frequencies_cm-1": [77, 99, 119, 140, 148, 153, 156, 171, 178, 178, 190, 192, 195, 200, 207, 230, 404, 418, 437, 557, 557, 559, 569, 573, 934, 937, 1005, 1013, 1027, 1050, 1086], "permittivity_that_each_adds": null, "other_optical_frequencies_cm-1": [-45, 72, 76, 79, 112, 114, 124, 129, 130, 133, 139, 141, 145, 160, 161, 163, 168, 175, 178, 182, 182, 192, 192, 201, 202, 207, 211, 216, 224, 400, 411, 413, 419, 428, 555, 560, 564, 566, 566, 576, 586, 937, 938, 996, 1014, 1014, 1015, 1019, 1048, 1073], "highest_polar_longitudinal_frequency_cm-1": 1101}, "ground_state": {"method": "r²SCAN", "program": "dft", "energy_above_hull_meV_per_atom": 0, "magnetic_order": "none"}, "notes_on_the_results": {"notes": ["The static permittivity is too unsure to count as a result. A vibration at Γ is imaginary, at 45i cm⁻¹, so in r²SCAN the crystal would distort, unless zero-point motion or heat holds it. The ions' response holds only at a minimum. Moving the atoms along the vibration at 45i cm⁻¹ would lower the space group to P2_12_12_1. As calculated, the static permittivity would be 7.03 along a, 15.0 along b and 8.16 along c, with a mean of 10.1.", "The lowest optical vibration's kinetic energy is 63% O and 26% Sr, and the highest one's 57% O and 43% P.", "By site, the lowest vibration's kinetic energy is 45% O1, 26% Sr and 18% O3.", "The structure's symmetry forbids piezoelectricity."]}, "run_times": {"this_property": ["r²SCAN DFPT Γ-point phonons, permittivity and Born charges with their ground state (28 atoms, 24 k-points, further k-points of its own for the field's response): 58 s on 16 vCPUs (AMD EPYC)."]}}